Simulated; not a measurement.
{"formula": "Rb2KRuOF5", "space_group": "I4mm", "property": "electric field gradients and quadrupole couplings", "method": {"name": "r²SCAN", "program": "dft", "known_error": "In our tests on 74 crystals, none a known magnet or with a U, 83 quadrupole couplings lay typically 10% from the measured ones, but small ones can be far off, and in four salts with nearly degenerate d orbitals Fe's Mössbauer splittings were mostly 1.6 to 3 times too large."}, "notes": ["The gradients are for atoms at rest. Vzz is the tensor's principal value of largest size. A coupling is the size of eQVzz/h, for the isotope's tabulated quadrupole moment Q (Stone, IAEA, INDC(NDS)-0833, 2021). A site's number counts its element's sites in the structure's order.", "The gradients are those of the magnetic state, whose order, uneven filling of the orbitals or slight distortion can give a site a gradient or an asymmetry that the structure's symmetry forbids. Where it makes a site's atoms differ, the largest is given. An NQR line leaves out the hyperfine field of that order, which would split it.", "The remaining notes are on the crystal's structure and ground state.", "r²SCAN can choose the wrong magnetic order, or give one to a crystal that really has none."], "caution": "The crystal's structure or ground state is in some doubt; see the notes after the results.", "values": {"sites": {"Rb": {"Vzz_1e21_V_per_m2": -0.9, "asymmetry": 0.57, "isotope": "87Rb", "quadrupole_coupling_size_MHz": 2.9, "highest_NQR_line_MHz": 1.53}, "K": {"Vzz_1e21_V_per_m2": -0.4, "asymmetry": 0.0, "Vzz_axis": "along c (along its bonds to F and O)", "isotope": "39K", "quadrupole_coupling_size_MHz": 0.576, "highest_NQR_line_MHz": 0.288}, "Ru": {"Vzz_1e21_V_per_m2": 6.26, "asymmetry": 0.0, "isotope": "101Ru", "quadrupole_coupling_size_MHz": 69.6, "highest_NQR_line_MHz": 20.9}, "O": {"Vzz_1e21_V_per_m2": 4.3, "asymmetry": 0.0, "isotope": "17O", "quadrupole_coupling_size_MHz": 2.66, "highest_NQR_line_MHz": 0.799}, "F1": {"Vzz_1e21_V_per_m2": 6.06, "asymmetry": 0.0}, "F2": {"Vzz_1e21_V_per_m2": 11.5, "asymmetry": 0.14}}}, "structure": {"cell": {"a": 6.333, "c": 8.867}, "sites": [["Rb", "4b", 0, 0.5, 0], ["K", "2a", 0, 0, 0.2475], ["Ru", "2a", 0, 0, 0.7596], ["O", "2a", 0, 0, 0.9592], ["F", "2a", 0, 0, 0.5292], ["F", "8c", 0.2225, 0.2225, 0.7468]], "relaxed_in": "r²SCAN", "starting_structure": "a calculated one from the Open Quantum Materials Database"}, "ground_state": {"method": "r²SCAN", "program": "dft", "energy_above_hull_meV_per_atom": 9, "magnetic_order": "antiferromagnetic"}, "notes_on_the_results": {"notes": ["The remaining notes are on the crystal's structure and ground state.", "Without a U, the gap in r²SCAN of a compound with moments on an open d shell can be several times too narrow.", "The ground state leaves out spin–orbit coupling, which is strong on Ru, and can change or remove the moments, and with them the order and any gap."]}, "run_times": {"this_property": ["r²SCAN single point with electric field gradients (20 atoms, 108 k-points, spin-polarised): 20 s on 16 vCPUs (Intel Xeon)."]}}